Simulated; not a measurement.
{"formula": "Sr2CaTeO6", "space_group": "P2_1/c", "property": "surface energy and band edges", "of": {"face": "(1 0 -1)", "termination": "O, with O at 0.44 Å beneath it as cut"}, "method": {"name": "r²SCAN on a slab, with HSE06 for the band edges that are marked so", "program": "dft", "known_error": "In our tests on ten faces, ionisation energies were on average 0.4 eV off in HSE06 and 0.8 in r²SCAN, and up to 1.1 and 1.7 too low (MgO), and seven faces' affinities 0.3 and 0.4 eV off on average, and up to 0.9 and 1.2; the surface energy is untested."}, "notes": ["The band edges are the crystal's own, and leave out the face's states in the gap.", "The cut isn't flat, but goes round some atoms.", "The slab is bare and stoichiometric. A learned potential (PET-OMat) chose its cut and starting positions, from which r²SCAN relaxed it, with its middle held. A reconstruction may have been missed.", "The values leave out spin–orbit coupling.", "The remaining notes are on the crystal's structure and ground state.", "The gap in r²SCAN is typically 20 to 30% too narrow, by our tests."], "structure": {"cell": {"a": 5.795, "b": 5.858, "c": 10.037, "beta": 125.04}, "sites": [["Sr", "4e", 0.258, 0.0362, 0.7499], ["Ca", "2a", 0, 0, 0], ["Te", "2d", 0.5, 0, 0.5], ["O", "4e", 0.1958, 0.0226, 0.2723], ["O", "4e", 0.273, 0.6927, 0.0379], ["O", "4e", 0.3551, 0.2342, 0.0435]], "relaxed_in": "r²SCAN", "starting_structure": "a measured one from the Crystallography Open Database", "slab": {"atoms": 60, "thickness_A": 17.4, "surface_cell": {"a": 5.86, "b": 8.22, "gamma": 90.0}}}, "values": {"surface_energy_J_per_m2": 1.36, "ionisation_energy_eV": 6.32, "electron_affinity_eV": 1.99, "ionisation_energy_hse06_eV": 7.08, "electron_affinity_hse06_eV": 1.69, "gap_at_face_eV": 3.08, "filled_surface_states_above_valence_top_eV": 0.54, "empty_surface_states_below_conduction_bottom_eV": 0.71, "tensile_surface_stress_averaged_over_directions_N_per_m": 0.3, "outer_atoms_move_out_from_slab_middle_A": {"O": -0.29}}, "ground_state": {"method": "r²SCAN", "program": "dft", "energy_above_hull_meV_per_atom": 0, "magnetic_order": "none"}, "notes_on_the_results": {"notes": ["The cut breaks 16.6 Sr–O (2.53 to 2.91 Å) and 8.3 Ca–O (2.28 to 2.30 Å) bonds per nm², besides 4.2 Sr–O (3.32 Å) contacts, for the two new faces together.", "Another cut of this face gives 1.44 J/m²."]}, "run_times": {"this_property": ["The learned potential PET-OMat, first guess at the structure, which DFT may not use (20 atoms): 7 s on 4 vCPUs (Intel Xeon).", "The learned potential PET-OMat, screening and relaxations of candidate slabs, 3 runs (at most 128 atoms): from 2.3 min (1 face) to 13 min (14 faces) on 16 vCPUs (AMD EPYC), summing to 18 min.", "r²SCAN single point, 12 runs (cell with vacuum): from 16 s (40 atoms, 9 k-points) to 47 s (60 atoms, 16 k-points) on 16 vCPUs (AMD EPYC), summing to 6.6 min.", "r²SCAN single point, 7 runs: from 16 s (20 atoms, 60 k-points) to 46 s (40 atoms, 6 k-points, cell with vacuum) on 4 vCPUs (AMD EPYC), summing to 3.7 min.", "r²SCAN relaxation in a fixed cell, 10 runs (cell with vacuum): from 23 s (40 atoms, 6 k-points, 5 steps) to 52 s (60 atoms, 9 k-points, 7 steps) on 16 vCPUs (AMD EPYC), summing to 6.1 min.", "r²SCAN single point with band energies, 5 runs (60 atoms, cell with vacuum): from 80 s (12 k-points, bands at 22 k-points) to 2.6 min (16 k-points, bands at 38 k-points) on 16 vCPUs (AMD EPYC), summing to 9.3 min.", "r²SCAN single point with band energies, 2 runs (20 atoms, 24 k-points, bands at 1 k-point): 11 to 12 s each on 4 vCPUs (AMD EPYC).", "HSE06 single point with band energies (20 atoms, 24 k-points, bands at 3 k-points): 24 s on 16 vCPUs (AMD EPYC).", "HSE06 single point, 5 runs (40 atoms, cell with vacuum): from 12 min to 14 min (both of those: 6 k-points) on 16 vCPUs (AMD EPYC), summing to 62 min.", "Together these used 28 vCPU-hours.", "These runs were for 5 cuts of its faces together."]}}